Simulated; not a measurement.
{"formula": "K2Ti6O13", "space_group": "C2/m", "property": "relaxed structure and ground state", "method": {"name": "PBEsol", "program": "VASP 6.6.1", "in_general": "The crystal is relaxed with density functional theory in VASP, a plane-wave PAW code, using PBEsol, a GGA functional, with spin. DFT starts from a learned potential's guess (PET-MAD or PET-OMat) where that lies near the starting structure, and from the starting structure too where the guess goes far. A few collinear magnetic orders are tried wherever a moment survives, and the relaxation keeps the starting symmetry unless such an order lowers it. All this is at 0 K, for perfectly ordered crystals, without zero-point energy, spin–orbit coupling, a Hubbard U or long-range dispersion forces. VASP gives the energies, forces and stresses, and our own optimiser moves the atoms and the cell, with the stress corrected for the finite cutoff."}, "structure": {"cell": {"a": 15.56, "b": 3.781, "c": 9.104, "beta": 99.73}, "sites": [["K", "4i", 0.4544, 0, 0.2444], ["Ti", "4i", 0.1147, 0, 0.097], ["Ti", "4i", 0.171, 0, 0.4376], ["Ti", "4i", 0.2322, 0, 0.7755], ["O", "2a", 0, 0, 0], ["O", "4i", 0.0773, 0, 0.2915], ["O", "4i", 0.1344, 0, 0.6165], ["O", "4i", 0.1674, 0, 0.9165], ["O", "4i", 0.2391, 0, 0.2416], ["O", "4i", 0.2968, 0, 0.5714], ["O", "4i", 0.3584, 0, 0.8864]], "relaxed_in": "PBEsol", "starting_structure": "a measured one from the Crystallography Open Database", "before_relaxation": {"space_group": "C2/m", "cell": {"a": 15.582, "b": 3.82, "c": 9.112, "beta": 99.76}, "sites": [["K", "4i", 0.454, 0, 0.2474], ["Ti", "4i", 0.1142, 0, 0.098], ["Ti", "4i", 0.1716, 0, 0.4386], ["Ti", "4i", 0.2325, 0, 0.7762], ["O", "2a", 0, 0, 0], ["O", "4i", 0.0764, 0, 0.291], ["O", "4i", 0.133, 0, 0.616], ["O", "4i", 0.1677, 0, 0.917], ["O", "4i", 0.237, 0, 0.237], ["O", "4i", 0.2964, 0, 0.572], ["O", "4i", 0.3591, 0, 0.891]]}}, "values": {"volume_Å3_per_atom": 12.57, "density_g_per_cm3": 3.61, "formation_energy_eV_per_atom": -3.017, "band_gap_eV": 2.91, "least_direct_gap_eV": 3.01, "magnetic_order": "none"}, "measured": ["Measured at an unlisted temperature: a = 15.582 Å, b = 3.820 Å, c = 9.112 Å and β = 99.76° (Cid-Dresdner and Buerger, Zeitschrift für Kristallographie 117, 411, 1962; COD 9008090). The relaxed volume is 1.2% smaller. In the measured cell, the relaxed fractional coordinates put every atom within 0.05 Å of its measured place."], "notes_on_the_results": {"notes": ["Relaxed K₂Ti₆O₁₃: space group C2/m, 21 atoms in the primitive cell, 12.57 Å³ per atom, 3.61 g/cm³", "Neighbours: K has 8 O at 2.67 to 3.09 Å [3 more O at 3.33 to 3.35 Å]. Ti1, Ti2 and Ti3 have 6 O at 1.76 to 2.26 Å [TiO₆ octahedron, uneven bonds, angles 78 to 109°]. O1 has 2 Ti at 1.85 Å (180° apart) and 4 K at 3.09 Å. O2 and O3 have 2 Ti at 1.80 to 1.96 Å (110° apart) and 2 K at 2.67 to 2.77 Å. O4 has 2 Ti at 1.76 and 1.96 Å (170° apart) and 2 K at 2.89 Å. O5 and O6 have 4 Ti at 1.95 to 2.26 Å. O7 has 3 Ti (2 at 1.94 and 1 at 2.05 Å). The shortest Ti–Ti distance is 3.06 Å, K–Ti 3.44 Å and K–K 3.78 Å.", "Formation energy: −3.017 eV per atom, from bcc K (space group Im-3m), ω-Ti (space group P6/mmm; PBEsol puts this form 14 meV per atom lower than hcp Ti) and O₂ molecules.", "Magnetism: no moments survive from a start with parallel spins.", "Band gap (PBEsol): 2.91 eV, indirect, from the zone-boundary point k = (0.5, 0.5, −0.5) to Γ. The least direct gap is 3.01 eV, at a point near k = (1, 0.33, 0). Here k is in the reciprocal axes of the conventional cell."]}, "run_times": {"this_calculation": ["VASP, PBEsol single point, 2 runs (21 atoms): 61 s (25 k-points, spin-polarised, light settings) and 98 s (80 k-points) on 32 vCPUs (AMD EPYC).", "The learned potential PET-OMat, finite-difference Hessian to precondition DFT's relaxation (21 atoms): 10 s on 4 vCPUs (Intel Xeon).", "VASP, PBEsol relaxation (21 atoms, 25 k-points, 3 steps): 98 s on 32 vCPUs (AMD EPYC).", "VASP, PBEsol single point with band energies (21 atoms, 36 k-points, bands at 133 k-points): 5.0 min on 32 vCPUs (AMD EPYC).", "Together these used 5.0 vCPU-hours."]}}